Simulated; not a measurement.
{"formula": "CrMnRuGe", "space_group": "F-43m", "property": "magnetic moments under pressure", "method": {"name": "r²SCAN, from cells of slightly less and more volume with the shape and atoms relaxed, at 0 K", "program": "dft", "known_error": "In our tests of r²SCAN on three strongly magnetic metals, the net moment's fall with pressure was within 12% of the measured one in two of them, but three times too small in YFe₂, and in 29 crystals whose d ln m/d ln V was 1 or more, another meta-GGA found no magnetic order in half, and typically differed by a factor of two in the rest."}, "notes": ["r²SCAN can give V, Cr or Mn moments that are too large, or that the real metal lacks, and may then make it far too soft. In one test, on ten metals in which a third or more of the atoms were of those elements and had at least 1 μB, three bulk moduli were 24 to 43% below the measured ones, and the rest within 18%.", "The remaining notes are on the crystal's structure and ground state.", "r²SCAN can give a metal moments that are too large, or that the real one lacks, and can choose the wrong order."], "structure": {"cell": {"a": 5.999}, "sites": [["Cr", "4a", 0, 0, 0], ["Mn", "4c", 0.25, 0.25, 0.25], ["Ru", "4b", 0.5, 0.5, 0.5], ["Ge", "4d", 0.75, 0.75, 0.75]], "relaxed_in": "r²SCAN", "starting_structure": "a calculated one from the Open Quantum Materials Database"}, "values": {"log_moment_slope_with_log_volume": 1.1, "hydrostatic_bulk_modulus_GPa": 163}, "ground_state": {"method": "r²SCAN", "program": "dft", "energy_above_hull_meV_per_atom": 0, "magnetic_order": "ferrimagnetic"}, "notes_on_the_results": {"notes": ["With 2% less and more volume (steps of 0.02 in ln V), and the shape and atoms relaxed, in the same magnetic order, the pressure changes by +3.41 and −3.09 GPa, which is a bulk modulus of 163 GPa.", "The integral of the spin density's size, which is 1.82 μB per atom, changes by −2.23% when squeezed and by +2.18% when stretched, so d ln m/d ln V is 1.10. The net moment changes by −0.001 and +0.001 μB per formula unit."]}, "run_times": {"this_property": ["r²SCAN relaxation in a fixed cell, 3 runs (4 atoms, 16×16×16 k-mesh, spin-polarised, 1 step): 9 to 11 s each on 16 vCPUs (AMD EPYC), summing to 31 s."]}}